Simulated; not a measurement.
{"formula": "EuCuSF", "space_group": "P4/nmm", "property": "effective masses", "method": {"name": "r²SCAN without spin–orbit coupling or phonons, as the bare bands' conductivity masses, averaged over each edge's carriers at 300 K", "program": "The DFT code and BoltzTraP2 26.3.1", "known_error": "We have no test on magnets or on bands as narrow as its holes', whose masses depend strongly on the functional, and whose real carriers often hop as small polarons."}, "notes": ["A carrier's mass is the harmonic mean over directions.", "The distance to the next band is the least at one k-point, among the states within 0.1 eV of the edge.", "A density-of-states mass is that of one band with both spins which would hold as many carriers.", "Spin–orbit coupling on its heavy atoms can change the masses markedly.", "The moments are held in their order, which a real crystal may have lost at 300 K. Another order, even of nearly the same energy, can halve or double a heavy mass.", "Values are capped at 50 mₑ. A heavier mass is only rough, and the interpolation's noise can make it far too light.", "r²SCAN puts europium's filled 4f states too high, so the holes here may be theirs where a real crystal's aren't.", "Coordinates of k are in the reciprocal axes of the conventional cell.", "The remaining notes are on the crystal's structure and ground state.", "r²SCAN can make the volume of a compound of divalent Eu 5% too small.", "r²SCAN puts europium's filled 4f states too high, so the real gap may be much wider than r²SCAN's.", "r²SCAN can choose the wrong magnetic order, or give one to a crystal that really has none."], "caution": "Some of these results are doubtful; see the notes after them.", "values": {"electron_mass_mₑ": 0.33, "electron_masses_by_direction_mₑ": {"in the ab plane": 0.3, "along c": 0.43}, "electron_density_of_states_mass_mₑ": 0.21, "effective_density_of_conduction_states_at_300_K_per_cm3": 2.3e+18, "conduction_bottom_at": "Γ", "distance_to_the_next_conduction_band_of_its_spin_eV": 0.35, "distance_to_the_conduction_bottom_of_the_other_spin_eV": 0.38, "hole_mass_mₑ": "over 50", "hole_masses_by_direction_mₑ": {"in the ab plane": "over 50", "along c": "over 50"}, "hole_density_of_states_mass_mₑ": 42, "effective_density_of_valence_states_at_300_K_per_cm3": 6.9e+21, "valence_top_at": "near k = (0.31, 0.31, 0)", "distance_to_the_next_valence_band_of_its_spin_eV": 0.0, "distance_to_the_valence_top_of_the_other_spin_eV": 1.57}, "structure": {"origin_choice": 2, "cell": {"a": 3.897, "c": 8.602}, "sites": [["Eu", "2c", 0.25, 0.25, 0.3249], ["Cu", "2a", 0.75, 0.25, 0], ["S", "2c", 0.25, 0.25, 0.8359], ["F", "2b", 0.75, 0.25, 0.5]], "relaxed_in": "r²SCAN", "starting_structure": "a calculated one from the Materials Project"}, "ground_state": {"method": "r²SCAN", "program": "dft", "energy_above_hull_meV_per_atom": 61, "magnetic_order": "ferromagnetic", "kind_of_order_is_decided_in_this_method": false}, "notes_on_the_results": {"notes": ["Holes, whose edge lies at a point near k = (0.31, 0.31, 0): 58 mₑ in the ab plane and 300 along c, with a harmonic mean of 79. Their density-of-states mass, that of one band with both spins which would hold as many carriers as all their valleys do, is 42.3 mₑ. At the edge's own wavevector, the next band of its spin lies 0.02 eV lower. Among the states within 0.1 eV of the edge, that vertical distance falls to zero. The other spin's edge lies about 1.57 eV lower.", "HSE06 puts the valence top at Γ, so the holes' masses may differ from these.", "The gap of these bands, 0.36 eV, is well under HSE06's, 2.19, so a light band's mass is probably too light.", "The remaining notes are on the crystal's structure and ground state.", "Going by its formulas, the lowest mixture of competing phases holds more trivalent Eu than the crystal does. r²SCAN binds that ion too weakly, and so puts the crystal too low against that mixture.", "The magnetic order is undecided, since the lowest states are too close to rank with confidence.", "The gap depends on the order: in r²SCAN and on the same k-points, another state, with opposed spins and no net moment, has a gap that is 0.15 eV wider."]}, "run_times": {"this_property": ["r²SCAN single point with band energies, 4 runs (8 atoms, 392 k-points, spin-polarised): from 19 s (bands at 1 k-point) to 43 s (bands at 39 k-points) on 4 vCPUs, summing to 1.9 min.", "r²SCAN single point with band energies, 3 runs (8 atoms, 392 k-points, spin-polarised): from 14 s (bands at 96 k-points) to 28 s (bands at 320 k-points) on 16 vCPUs (AMD EPYC), summing to 56 s.", "BoltzTraP2, band interpolation and Boltzmann transport (8 atoms, 17 bands, 191 irreducible k-points): 21 s on 4 vCPUs (AMD EPYC).", "Together these used 24 vCPU-minutes."]}}